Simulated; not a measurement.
{"formula": "TlAuCl4", "space_group": "C2/c", "property": "quasiparticle band gap", "method": {"name": "G₀W₀ from r²SCAN, without phonons or spin–orbit coupling, but for the values that name the coupling", "program": "dft", "known_error": "In our tests on nine simple compounds of Tl, Pb or Bi, G₀W₀ from r²SCAN was 0.3 eV too wide on average with spin–orbit coupling."}, "notes": ["For the gap with spin–orbit coupling, each band edge is moved as the coupling moves it in r²SCAN.", "Excitons absorb light below this gap: in our calculations on halides by 0.1 eV in a network with a narrow gap, as in PbI₂, and by 0.5 to 2.3 eV where the gap is wide or the complexes are separate, as in NaCl, LiF and Cs₂TiBr₆.", "The DFT code gives the quasiparticle levels, and our own scripts extrapolate them in plane waves and k-points and interpolate them onto a denser mesh of k-points.", "Coordinates of k are in the reciprocal axes of the conventional cell."], "caution": "Some of these results are doubtful; see the notes after them.", "structure": {"cell": {"a": 11.974, "b": 5.681, "c": 9.704, "beta": 100.42}, "sites": [["Tl", "4e", 0, 0.2348, 0.25], ["Au", "4c", 0.25, 0.25, 0], ["Cl", "8f", 0.0569, 0.2568, 0.9276], ["Cl", "8f", 0.2307, 0.0571, 0.6495]], "relaxed_in": "r²SCAN+rVV10", "starting_structure": "a measured one from the Crystallography Open Database"}, "values": {"band_gap_eV": 3.47, "gap_type": "direct, or nearly so", "valence_top_at": "zone-boundary point k = (1, 0, 0)", "conduction_bottom_at": "zone-boundary point k = (1, 0, 0)", "least_direct_gap_eV": 3.47, "numerical_error_eV": 0.06, "quasiparticle_weight_at_valence_top": 0.78, "quasiparticle_weight_at_conduction_bottom": 0.77, "gap_between_the_same_states_in_r²SCAN_eV": 1.67, "gap_between_the_same_states_with_bare_exchange_eV": 8.3, "band_gap_with_spin_orbit_eV": 3.48, "least_direct_gap_with_spin_orbit_eV": 3.48}, "ground_state": {"method": "r²SCAN+rVV10", "program": "dft", "energy_above_hull_meV_per_atom": 0, "band_gap_eV": 1.66, "band_gap_with_spin_orbit_eV": 1.67, "magnetic_order": "none"}, "notes_on_the_results": {"notes": ["G₀W₀ starts from r²SCAN without rVV10, whose gap on this structure is 1.67 eV.", "Other k-points, in another valley or along a flat band, lie so near an edge in energy that whether the gap is direct is too close to tell. Taken at face value, the conduction band is 0.02 eV higher at the zone-boundary point k = (1, 0, −0.5) than at the zone-boundary point k = (1, 0, 0).", "On 24 k-points, with the screening and the empty bands cut off at 100 eV, G₀W₀'s gap is an unconverged 3.53 eV. Extrapolating the mesh, from 12 and 24 points, changes that by 0.00 eV. Extrapolating the basis, by runs with harder PAW files and cutoffs of up to 260 eV on a coarser mesh, and by a remainder that is fitted to higher cutoffs in small cells, changes it by −0.06 eV. The numerical error is about ±0.06 eV, mostly from the basis.", "G₀W₀ more than doubles r²SCAN's gap, so it depends more than usual on that start. In our tests on 14 such crystals, a start from HSE06 gave 0.1 to 1.3 eV more, with a median of 0.45.", "Spin–orbit coupling changes r²SCAN's gap by under 0.02 eV."]}, "run_times": {"this_property": ["G₀W₀@r²SCAN quasiparticle energies with their ground state, 3 runs (12 atoms): from 27 s (4 k-points, 797 bands, 100 eV screening cutoff) to 52 s (12 k-points, 797 bands, 100 eV screening cutoff) on 4 vCPUs (Intel Xeon), summing to 2.0 min.", "G₀W₀@r²SCAN quasiparticle energies with their ground state, 2 runs (12 atoms): 21 s (4 k-points, 1,630 bands, 165 eV screening cutoff) and 37 s (24 k-points, 797 bands, 100 eV screening cutoff) on 16 vCPUs (Intel Xeon).", "G₀W₀@r²SCAN quasiparticle energies with their ground state (12 atoms, 4 k-points, 3,158 bands, 260 eV screening cutoff): 54 s on 60 vCPUs (Intel Xeon).", "r²SCAN+rVV10 single point with band energies, 2 runs (12 atoms, 30 k-points): 11 s (bands at 1 k-point) and 13 s (bands at 8 k-points) on 4 vCPUs (Intel Xeon).", "r²SCAN single point, 2 runs (12 atoms): 10 s (30 k-points) and 20 s (128 k-points) on 4 vCPUs (AMD EPYC).", "r²SCAN single point with band energies (12 atoms, 30 k-points, bands at 73 k-points): 8 s on 16 vCPUs (AMD EPYC).", "r²SCAN single point with band energies (12 atoms, 30 k-points, bands at 5 k-points): 10 s on 4 vCPUs (AMD EPYC).", "r²SCAN+SOC single point with band energies (12 atoms, 30 k-points, with a search for the band edges over many further k-points): 17 s on 16 vCPUs (Intel Xeon).", "r²SCAN single point with band energies (12 atoms, 30 k-points, bands at 1 k-point): 13 s on 4 vCPUs (Intel Xeon).", "Together these used 89 vCPU-minutes."]}}